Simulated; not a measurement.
{"material": "amorphous P₁₅Ge₅Te₄₇S₃₃", "nominal_atomic_percent": {"Ge": 5.0, "P": 15.0, "S": 33.0, "Te": 47.0}, "how_its_cells_were_made": "A learned potential (a NEP) cooled 6 melts of about 100 atoms (starting temperature 1200 K) at 0.7 K/ps, under 0.3 GPa, and another, PET-MAD, annealed them. VASP, in r²SCAN+rVV10 without spin, then relaxed each glass's atoms and volume at 0 K. The melts were cooled under a load, which was chosen to bring six trial glasses near their measured densities. So fast a quench leaves more disorder than a real glass has, and the composition may really crystallise or unmix.", "caution": "Some of these results are doubtful; see the notes after them.", "cell": "Number 3 of 6. One cell's values scatter about the glass's.", "atoms_in_the_cell": {"Ge": 5, "P": 14, "S": 32, "Te": 46}, "structure": {"method": "A learned potential's quench, last relaxed in r²SCAN+rVV10 by our DFT code.", "cubic_cell_side_angstrom": 14.473, "positions_angstrom": {"Ge": [[2.61, 7.69, 10.84], [1.8, 4.4, 10.16], [6.82, 5.65, 8.15], [4.1, 7.82, 0.94], [14.06, 7.08, 9.39]], "P": [[2.8, 4.78, 1.53], [8.32, 2.61, 11.76], [0.13, 9.57, 11.61], [7.4, 2.68, 9.68], [2.25, 1.74, 8.89], [8.41, 8.7, 7.53], [2.19, 13.17, 0.96], [14.13, 14.2, 7.97], [4.03, 5.3, 3.36], [10.97, 7.21, 8.52], [1.35, 3.78, 4.43], [4.35, 2.88, 5.55], [5.8, 1.38, 10.64], [5.29, 8.48, 7.2]], "S": [[2.09, 6.69, 1.06], [7.66, 7.53, 9.12], [12.94, 8.39, 10.86], [0.34, 1.69, 7.84], [1.26, 8.08, 12.58], [1.56, 7.9, 8.86], [13.46, 14.08, 9.95], [9.89, 7.35, 6.7], [4.4, 9.0, 10.7], [2.54, 2.07, 4.85], [3.89, 13.38, 2.17], [3.89, 3.83, 0.2], [4.06, 9.95, 1.51], [5.1, 7.17, 13.65], [6.99, 8.43, 5.89], [5.25, 3.65, 3.79], [9.83, 1.34, 11.81], [2.7, 3.71, 8.21], [1.07, 3.85, 2.27], [2.58, 5.52, 4.85], [12.84, 7.17, 7.52], [6.21, 4.41, 9.92], [1.8, 2.3, 10.93], [5.12, 6.95, 2.88], [14.06, 3.89, 5.21], [4.8, 6.41, 7.36], [3.26, 5.6, 11.31], [2.28, 0.58, 0.09], [14.12, 4.94, 9.98], [0.94, 12.72, 7.61], [6.49, 1.98, 12.65], [6.66, 13.97, 10.4]], "Te": [[6.24, 0.24, 6.5], [7.65, 7.57, 0.3], [10.78, 1.61, 3.54], [6.91, 0.04, 3.13], [7.75, 4.2, 6.11], [12.15, 14.35, 6.34], [3.84, 11.58, 4.8], [10.58, 6.07, 12.17], [7.43, 12.31, 7.28], [12.07, 0.14, 1.09], [9.19, 6.98, 3.19], [9.77, 12.68, 12.43], [12.66, 2.41, 12.92], [10.28, 0.97, 8.17], [10.05, 9.86, 12.44], [4.3, 1.27, 1.44], [14.2, 12.88, 4.15], [13.63, 7.75, 2.64], [11.97, 9.33, 4.3], [13.66, 14.32, 13.19], [11.44, 5.57, 3.89], [8.2, 2.49, 3.14], [10.04, 12.42, 9.65], [5.37, 12.87, 12.38], [7.64, 13.95, 0.49], [7.72, 10.74, 3.44], [10.57, 4.79, 9.38], [3.69, 13.55, 6.78], [8.97, 11.56, 1.17], [0.16, 4.3, 13.54], [12.66, 6.12, 14.36], [3.35, 11.09, 13.77], [11.65, 3.79, 1.81], [0.51, 9.76, 1.25], [9.37, 11.93, 5.38], [10.31, 8.39, 0.9], [13.44, 10.66, 13.64], [3.9, 10.82, 9.17], [13.9, 10.59, 5.7], [3.31, 9.07, 5.72], [11.91, 12.23, 2.52], [2.97, 12.69, 11.02], [8.32, 4.8, 13.08], [12.72, 11.77, 9.81], [10.36, 3.5, 6.78], [7.4, 9.2, 12.55]]}}, "density": {"method": "The volume that VASP's r²SCAN+rVV10 gave after the learned potential's quench.", "known_error": "It was about 4% under the measured density in 32 chalcogenide glasses and films.", "g_per_cm3": 4.21}, "thermal_conductivity": {"method": "Calculated by the harmonic theory of Allen and Feldman, in r²SCAN+rVV10 without spin, by our plane-wave PAW DFT code. That relaxed the cell's atoms again at its volume, to 0.003 eV/Å, and found its force constants by perturbation theory, at 300 eV and Γ. They were interpolated to 4×4×4 wavevectors, with the long-ranged forces of the Born charges. A mode's diffusivity sums its couplings to the others by the heat flux, and we gave that sum's delta function a Gaussian's standard deviation of 0.43 meV, which is four spacings of the lower half of the modes. The modes have Bose–Einstein statistics, and the structure is frozen at every temperature. Anharmonicity, the long free paths of sound waves, any electrons' heat and a film's interfaces are left out.", "known_error": "It usually reads low, and it failed its check on changes. For about 35 chalcogenide glasses and films at room temperature, it gave a median of about 0.75 of the measured value, and 0.6 to 1.15 for eight in ten. Most bulk selenides read about 0.7, as did Ge₂Sb₂Te₅, the best-measured film, while one laboratory's films and two Te-rich glasses mostly read high. It followed the changes among bulk Ge–Ga–Se glasses, but among like tellurides it did worse than assuming none. Other temperatures are unchecked, and many such glasses soften or crystallise below 600 K.", "at_300_k_w_per_m_k": 0.129, "along_x_y_and_z_at_300_k_w_per_m_k": [0.111, 0.147, 0.13], "by_temperature_w_per_m_k": {"100 K": 0.119, "150 K": 0.125, "200 K": 0.127, "250 K": 0.128, "300 K": 0.129, "400 K": 0.13, "500 K": 0.13, "600 K": 0.131}}, "dielectric_response": {"method": "Perturbation theory in r²SCAN+rVV10 by our DFT code, on one shifted k-point, with the ions' part from the harmonic modes at Γ. One soft mode can dominate that part in a cell.", "known_error": "These weren't checked against measurements, and defect levels in a quenched cell's gap can inflate them. In 99 chalcogenide cells the electronic constant was a median 6% above that of a method in VASP, and the static one 9%. In this cell, the program warned that the k-points may be too few for this response.", "electronic_dielectric_constant": 10.8, "static_dielectric_constant": 19.3, "mean_born_charges_e": {"Ge": 3.07, "P": 1.5, "S": -1.51, "Te": 0.26}}, "notes_on_the_results": {"caution": ["Some or all of this glass's cells have partly unmixed, into domains about as wide as a cell. So the values can depend on the cell's size, and needn't be a uniform glass's. "]}, "run_times": ["r²SCAN+rVV10 relaxation, perturbation theory with a field and Allen–Feldman sums in our DFT code (97 atoms): 1,010 s on 16 vCPUs (AMD EPYC)."]}